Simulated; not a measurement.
{"formula": "LaCuTeS", "space_group": "P2_1/c", "property": "orbital make-up of the electronic states", "method": {"name": "r²SCAN, with Löwdin's projections of the states", "program": "our DFT code", "known_error": "In our tests on 61 crystals, our DFT code and VASP agreed within 0.05 eV on a centre and 1 point on a share nine times in ten, but another choice of orbitals often changes a share by 10 to 60% of itself, and typically moves a centre by 0.1 eV, or by 0.3 for an early metal's d and 0.7 for a metal's p."}, "notes": ["Our DFT code projects the states on free atoms' orbitals, made orthogonal by Löwdin's method, and our own script averages over energy, so counts and shares are approximate.", "A shell's centre is the mean energy of the middle 80% of its filled states, over all its element's atoms, and its marks are the means around their 10% and 90% points. Its count includes its share of the bonds, so a formally empty shell has one too.", "Energies are from the valence-band top, and states are counted down to −12 eV, or −17 for La 5d, Te 5s, Te 5p and S 3p. A shell may have gaps between its marks, so its centre is a mean and needn't be a level. Weight in a distant band can pull a mark far out, and the centre too.", "The shares of the highest filled and the lowest empty state are means over any states that are degenerate with them. Those within 0.3 eV can differ, since a flatter band nearby can outweigh that state.", "The rest of the states lies in shells that aren't named, such as most elements' outer s, or in no orbital, as between the atoms. Most metals' empty p shells aren't projected on, so their neighbours' counts and shares take in part of that weight.", "The d shell of La is wide enough to take in part of the neighbours' states, so its weight in the filled states can be too high.", "The f shell of La is empty in the free atom, so its count is mixed in from other states, and its weight in the filled states depends much on the projection.", "r²SCAN puts the empty f levels of La too low, so their share of the lowest empty states can be too high.", "These states are calculated without spin–orbit coupling, which would split Te 5p.", "The remaining notes are on the crystal's structure and ground state.", "r²SCAN puts Cu's and Ag's filled d levels too high, so such a compound's gap is typically 0.6 to 1.1 eV too narrow, and can close.", "With spin–orbit coupling a gap in r²SCAN is usually too narrow, so it needn't be nearer the real one than the gap without."], "values": {"filled_shells": {"La 5d": {"electrons_per_atom": 1.9, "centre_eV": null, "lower_mark_eV": null, "upper_mark_eV": -1.2}, "La 4f": {"electrons_per_atom": 0.2, "centre_eV": -2.08, "lower_mark_eV": -4.2, "upper_mark_eV": -0.6}, "Cu 3d": {"electrons_per_atom": 9.8, "centre_eV": -2.41, "lower_mark_eV": -3.8, "upper_mark_eV": -1.2}, "Te 5s": {"electrons_per_atom": 1.7, "centre_eV": -11.32, "lower_mark_eV": -11.6, "upper_mark_eV": -9.1}, "Te 5p": {"electrons_per_atom": 4.6, "centre_eV": -2.84, "lower_mark_eV": -4.9, "upper_mark_eV": -0.8}, "S 3p": {"electrons_per_atom": 4.7, "centre_eV": -3.44, "lower_mark_eV": -4.8, "upper_mark_eV": -1.5}}, "shares_within_0.3_eV_of_the_valence_band_top_percent": {"Te 5p": 50, "Cu 3d": 25, "S 3p": 14, "La 5d": 4, "La 4f": 4, "the rest": 3}, "shares_within_0.3_eV_of_the_conduction_band_bottom_percent": {"La 5d": 65, "La 4f": 9, "Te 5p": 8, "Cu 3d": 5, "S 3p": 2, "Te 5s": 2, "the rest": 10}, "shares_of_the_highest_filled_state_percent": {"Te 5p": 49, "S 3p": 23, "Cu 3d": 22, "La 4f": 2, "La 5d": 1, "the rest": 2}, "shares_of_the_lowest_empty_state_percent": {"La 5d": 70, "Te 5p": 7, "Cu 3d": 6, "La 4f": 5, "Te 5s": 2, "S 3p": 1, "the rest": 10}}, "structure": {"cell": {"a": 6.514, "b": 7.792, "c": 7.513, "beta": 94.69}, "sites": [["La", "4e", 0.1427, 0.0292, 0.2765], ["Cu", "4e", 0.4289, 0.6541, 0.4564], ["Te", "4e", 0.3805, 0.1088, 0.7229], ["S", "4e", 0.0947, 0.7277, 0.4999]], "relaxed_in": "r²SCAN", "starting_structure": "a measured one from the Crystallography Open Database"}, "ground_state": {"method": "r²SCAN", "program": "our DFT code", "energy_above_hull_meV_per_atom": 0, "magnetic_order": "none"}, "notes_on_the_results": {"notes": ["Part of La 5d lies far down, among the s bands, which pull its lower mark down to −10.8 eV, and can pull its centre too, which comes out at −3.81 eV, so neither is given as a value."]}, "run_times": {"this_property": ["Our DFT code, r²SCAN single point with density of states (16 atoms, 80 k-points, 504-point k-mesh for the density of states): 75 s on 16 vCPUs (Intel Xeon)."]}}